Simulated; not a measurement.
{"formula": "Rb2TeO3", "space_group": "C2/m", "property": "elastic stiffness", "method": {"name": "r²SCAN, from the stresses under small strains with the atoms relaxed, at 0 K", "program": "dft", "known_error": "In our tests of r²SCAN on semiconductors and insulators without moments, the bulk modulus was typically 6% from the measured one (167 crystals), and the shear modulus 4%, mostly too high (57)."}, "notes": ["The values leave out spin–orbit coupling.", "The remaining notes are on the crystal's structure and ground state.", "A real form can lie above another if it is made at high pressure or temperature. DFT can also misrank two forms, as r²SCAN puts rutile above anatase, and hcp Co above bcc.", "The gap in r²SCAN is typically 20 to 30% too narrow, by our tests."], "caution": "Some of these results are doubtful; see the notes after them.", "structure": {"cell": {"a": 11.636, "b": 6.448, "c": 7.506, "beta": 93.78}, "sites": [["Rb", "2a", 0, 0, 0], ["Rb", "2c", 0, 0, 0.5], ["Rb", "4i", 0.3187, 0, 0.3663], ["Te", "4i", 0.3353, 0, 0.8452], ["O", "4i", 0.1822, 0, 0.7594], ["O", "8j", 0.1095, 0.2775, 0.2812]], "relaxed_in": "r²SCAN", "starting_structure": "a calculated one from the Materials Project"}, "values": {"bulk_modulus_GPa": null, "shear_modulus_GPa": null, "young_modulus_GPa": null, "poisson_ratio": null, "elastically_stable": null, "elastic_constants_GPa": null, "density_g_per_cm3": 4.1}, "ground_state": {"method": "r²SCAN", "program": "dft", "energy_above_hull_meV_per_atom": 11, "magnetic_order": "none"}, "notes_on_the_results": {"notes": ["A strain of about 1% moves atoms by up to 0.57 Å, and that cell ends about 5 meV per atom below the relaxed crystal. So the crystal is unstable, or only a small barrier keeps it from a lower structure, and there are no reliable elastic constants. Atoms of the site O2, counting that element's sites in the structure's order, move furthest, one of them roughly along [110], under the strain ε₂ = +1%, ε₄ = −1.5% (x along a and y in the plane of a and b).", "A linear fit to the stresses all the same gives, in GPa, C₁₁ = 30.5, C₁₂ = 18.8, C₁₃ = 14.9, C₂₂ = 44.8, C₂₃ = 12.6, C₃₃ = 37.8, C₄₄ = 13.7, C₅₅ = 5.9, C₆₆ = 1.7, C₁₅ = −0.2, C₂₅ = 2.5, C₃₅ = 0.6, C₄₆ = −1.4 (atoms relaxed under strains of about 1%, x along a and y in the plane of a and b). Hill's mean of those gives a bulk modulus of 22.6 GPa and a shear modulus of 6.6 GPa. These numbers may be far off, and don't count as results.", "That fit includes the lower structure's stress, so its numbers aren't this crystal's.", "The remaining notes are on the crystal's structure and ground state.", "The crystal lies 11 meV per atom above another structure of this formula, one built by analogy with a form of K₂TeO₃, in space group P-3."]}, "run_times": {"this_property": ["r²SCAN relaxation in a fixed cell for the elastic constants, 8 runs (12 atoms, 72 k-points): from 9 s (4 steps) to 31 s (9 steps) on 16 vCPUs (AMD EPYC), summing to 2.5 min."]}}